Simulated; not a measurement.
{"formula": "HfAuGa", "space_group": "P-6m2", "property": "electron–phonon coupling and superconductivity", "method": {"name": "Harmonic phonons and their coupling to the electrons by linear response in PBEsol, with spin–orbit coupling, and then the isotropic Eliashberg equations, with an assumed μ* of 0.13, the conventional value (arXiv:cond-mat/9604124), which we take at the phonons' root mean square energy", "program": "dft", "known_error": "In our tests on 11 heavy superconductors it gave 0.4 to 3.4 times the measured transition temperatures, and typically 0.8 times."}, "notes": ["The mesh of phonons stands for a supercell 13 Å wide. The electrons' smearing of 0.4 eV, with which the phonons were calculated, can hide a weak charge-density wave. For the sums over the Fermi surface, the phonons and their coupling were interpolated onto a much denser mesh.", "A transition temperature of zero means that none was found down to 0.1 K.", "It's in PBEsol since the DFT code's linear response in r²SCAN doesn't take spin–orbit coupling.", "The remaining notes are on the crystal's structure and ground state.", "A real form can lie above another if it is made at high pressure or temperature. DFT can also misrank two forms, as r²SCAN puts rutile above anatase, and hcp Co above bcc."], "caution": "Some of these results are doubtful; see the notes after them.", "structure": {"cell": {"a": 4.323, "c": 6.715}, "sites": [["Hf", "1a", 0, 0, 0], ["Hf", "1b", 0, 0, 0.5], ["Au", "2h", "1/3", "2/3", 0.2114], ["Ga", "2i", "2/3", "1/3", 0.2919]], "relaxed_in": "r²SCAN", "starting_structure": "a calculated one from the Materials Project"}, "values": {"electron_phonon_coupling_lambda": 0.3, "lambda_by_the_element_that_moves": {"Hf": 0.12, "Au": 0.12, "Ga": 0.06}, "three_lowest_branches_share_of_lambda_percent": 30, "most_strongly_coupled_share_of_the_zone_that_gives_half_of_lambda_percent": 23, "superconducting_temperature_K": 0.0, "superconducting_temperature_at_other_mu_star_K": {"0.10": 0, "0.16": 0}, "superconducting_temperature_anisotropic_K": 0.0, "sommerfeld_coefficient_with_phonon_enhancement_mJ_per_K2_per_mol_of_formula_units": 3.1, "states_of_both_spins_at_fermi_level_per_eV_per_atom": 0.34, "plasma_energy_eV": 2.6, "root_mean_square_fermi_speed_1e6_m_per_s": 0.37, "coupling_weighted_logarithmic_mean_phonon_energy_meV": 11, "coupling_weighted_root_mean_square_phonon_energy_meV": 13, "lambda_times_mean_square_phonon_energy_meV2": 49, "phonon_energy_below_which_half_of_lambda_lies_meV": 11, "highest_phonon_energy_meV": 30}, "ground_state": {"method": "r²SCAN", "program": "dft", "energy_above_hull_meV_per_atom": 12, "magnetic_order": "none"}, "notes_on_the_results": {"notes": ["The values aren't for the structure given, but for the one to which it relaxes again in PBEsol without spin–orbit coupling, where its volume is 2.0% smaller.", "The density of states is averaged over much less than 0.1 eV, and a mean over that range differs from it.", "With an eighth of the points on the mesh for the Fermi surface, λ comes out 3% higher. The full mesh's density of states is within 3% of the converged one. The phonons' own mesh wasn't refined. At q = (0.5, 0, 0) and q = (0.5, 0, 0.5) in the reciprocal axes of the cell that is given, where a distortion would double the primitive cell, the phonons are merely interpolated, so an instability there could be missed.", "The remaining notes are on the crystal's structure and ground state.", "The crystal lies 12 meV per atom above another structure of this formula, one from our own calculations in space group P6_3mc."]}, "run_times": {"this_property": ["PBEsol single point, 2 runs (6 atoms): 6 s (108 k-points) and 15 s (1,152 k-points) on 4 vCPUs (AMD EPYC).", "PBEsol relaxation (6 atoms, 486 k-points, 5 steps): 16 s on 4 vCPUs (AMD EPYC).", "PBEsol+SOC DFPT electron–phonon coupling with its ground state, Boltzmann resistivity and Eliashberg equations (6 atoms, 486 k-points, 18-point q-mesh, 9,216-point fine k- and q-mesh): 2.4 h on 60 vCPUs (AMD EPYC).", "Together these used 142 vCPU-hours."]}}